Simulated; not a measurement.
{"formula": "BaCu2Ga", "space_group": "R-3m", "property": "surface energy and work function", "of": {"face": "(0 0 0 1)", "termination": "half a plane of Ba, with Cu at 2.52 Å beneath it as cut"}, "method": {"name": "r²SCAN on a slab", "program": "dft", "known_error": "In our r²SCAN tests, work functions were 0.2 eV too low on average and up to 0.7 (37 faces of 16 crystals), and five elements' mean surface energies within 21% of measurement; compounds' are untested."}, "notes": ["The surface stress is rough: in our test on one face of a metal, it went from 0.8 to 1.9 N/m with the mesh and the thickness.", "The cut leaves half of one plane on each side, and a face that ends in a whole plane can have very different values.", "The cut breaks 25.3 Ba–Cu (3.15 to 3.53 Å) and 18.9 Ba–Ga (3.76 Å) bonds per nm², for the two new faces together.", "The slab is bare and stoichiometric. A learned potential (PET-OMat) chose its cut and starting positions, from which r²SCAN relaxed it. A reconstruction may have been missed, and no other thickness was tried."], "structure": {"cell": {"a": 4.276, "c": 17.022}, "sites": [["Ba", "3a", 0, 0, 0], ["Cu", "6c", 0, 0, 0.1852], ["Ga", "3b", 0, 0, 0.5]], "relaxed_in": "r²SCAN", "starting_structure": "a calculated one from the Materials Project", "slab": {"atoms": 24, "thickness_A": 17.0, "surface_cell": {"a": 4.28, "b": 7.41, "gamma": 90.0}}}, "values": {"surface_energy_J_per_m2": 0.76, "work_function_eV": 1.99, "tensile_surface_stress_averaged_over_directions_N_per_m": 0.4, "outer_atoms_move_out_from_slab_middle_A": {"Ba": -0.37}}, "ground_state": {"method": "r²SCAN", "program": "dft", "energy_above_hull_meV_per_atom": 5, "magnetic_order": "none"}, "notes_on_the_results": {"notes": ["Another cut of this face gives 0.83 J/m², as the mean of its two sides."]}, "run_times": {"this_property": ["The learned potential PET-OMat, first guess at the structure, which DFT may not use (4 atoms): 8 s on 4 vCPUs (AMD EPYC).", "The learned potential PET-OMat, screening and relaxations of candidate slabs, 3 runs (at most 112 atoms): from 31 s (1 face) to 3.1 min (13 faces) on 16 vCPUs, summing to 4.2 min.", "r²SCAN relaxation in a fixed cell, 5 runs (cell with vacuum): from 15 s (12 atoms, 81 k-points, 4 steps) to 72 s (32 atoms, 30 k-points, 6 steps) on 16 vCPUs (AMD EPYC), summing to 3.7 min.", "r²SCAN single point, 4 runs: from 38 s (12 atoms, 169 k-points, cell with vacuum) to 2.8 min (4 atoms, 3,042 k-points) on 4 vCPUs (AMD EPYC), summing to 6.4 min.", "r²SCAN single point, 6 runs: from 32 s (8 atoms, 1,134 k-points) to 68 s (32 atoms, 63 k-points, cell with vacuum) on 16 vCPUs (AMD EPYC), summing to 5.0 min.", "Together these used 3.9 vCPU-hours.", "These runs were for 5 cuts of its faces together."]}}